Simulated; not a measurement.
{"formula": "Zn2In2S5", "space_group": "R3m", "property": "an insulator's quasiparticle gap, as photoemission measures it", "method": {"name": "G₀W₀, starting from the crystal as relaxed in r²SCAN+rVV10", "program": "dft", "settings": {"start": "HSE06"}, "as_run": ["G₀W₀ from HSE06, by the DFT code, on the structure that r²SCAN+rVV10 relaxed in the DFT code, with the screening's full dependence on frequency and without spin–orbit coupling or phonons."], "by_quantity": ["band gap, least direct gap: G₀W₀ from HSE06"], "in_general": "One step of many-body perturbation theory corrects a starting functional's band edges for screened exchange and correlation. Excitons, phonons and spin–orbit coupling, which usually lower absorption edges, are left out. Started from r²SCAN it averaged 0.1 eV above 24 simple solids' measured gaps, and started from HSE06 0.3, scattering by 0.2. From r²SCAN, shallow filled d levels left gaps too narrow, by 1.4 eV in CuCl and 0.5 in ZnO, probably partly because our basis is incomplete. The DFT code calculates the quasiparticle levels. Our own scripts extrapolate them in plane waves and k-points, interpolate the corrections onto the crystal's denser bands, and for heavy atoms may estimate spin–orbit coupling from its effect in r²SCAN."}, "notes": ["G₀W₀ from HSE06, by the DFT code, on the structure that r²SCAN+rVV10 relaxed in the DFT code, with the screening's full dependence on frequency and without spin–orbit coupling or phonons."], "values": {"band_gap_by_G₀W₀_from_HSE06_in_eV": 1.27, "least_direct_gap_by_G₀W₀_from_HSE06_in_eV": 1.27, "excess_of_the_least_direct_gap_over_the_band_gap_by_G₀W₀_from_HSE06_in_eV": 0}, "structure": {"cell": {"a": 3.864, "c": 45.492}, "sites": [["Zn", "3a", 0, 0, 0], ["Zn", "3a", 0, 0, 0.1691], ["In", "3a", 0, 0, 0.407], ["In", "3a", 0, 0, 0.585], ["S", "3a", 0, 0, 0.0961], ["S", "3a", 0, 0, 0.2233], ["S", "3a", 0, 0, 0.3522], ["S", "3a", 0, 0, 0.4886], ["S", "3a", 0, 0, 0.951]], "relaxed_in": "r²SCAN+rVV10", "starting_structure": "a calculated one from the Materials Project"}, "notes_on_the_results": {"notes": ["Band gap by G₀W₀: 1.27 eV, direct, at Γ.", "In HSE06, G₀W₀'s two edge states lie 0.86 eV apart. With bare exact exchange in place of HSE06's exchange and correlation they would lie 7.0 eV apart, so screening takes back 5.7 eV. The quasiparticles' weights Z are 0.77 at the top and 0.80 at the bottom.", "Convergence: 64 k-points, with the screening and the empty bands cut off at 100 eV, give an unconverged 1.23 eV. Extrapolating the mesh, from 25 and 64 points, changes that by +0.02 eV. Extrapolating the basis, by runs with harder PAW files and cutoffs of up to 260 eV on a coarser mesh, and by a remainder that is fitted to higher cutoffs in small cells, changes it by +0.02 eV. The numerical error is about ±0.06 eV, mostly from the basis.", "Spin–orbit coupling changes r²SCAN's gap by under 0.02 eV."], "on_the_method": {"caveats": ["The numerical error is about ±0.06 eV, mostly from the basis."], "uncertainty_of_the_calculation": {"band gap": "0.06 eV"}}}, "run_times": {"this_calculation": ["G₀W₀@HSE06 quasiparticle energies with their ground state, 2 runs (9 atoms, 485 bands, 100 eV screening cutoff): 9 s (4 k-points) and 40 s (25 k-points) on 4 vCPUs (AMD EPYC).", "G₀W₀@HSE06 quasiparticle energies with their ground state, 4 runs (9 atoms): from 13 s (4 k-points, 535 bands, 105 eV screening cutoff) to 30 s (64 k-points, 485 bands, 100 eV screening cutoff) on 16 vCPUs, summing to 83 s.", "r²SCAN+rVV10 single point with band energies (9 atoms, 128 k-points, bands at 8 k-points): 7 s on 4 vCPUs (AMD EPYC).", "r²SCAN single point, 2 runs (9 atoms): 4 s (64 k-points) and 8 s (200 k-points) on 4 vCPUs (AMD EPYC).", "r²SCAN single point with band energies, 3 runs (9 atoms, 128 k-points): from 6 s (bands at 1 k-point) to 14 s (bands at 88 k-points) on 4 vCPUs (AMD EPYC), summing to 27 s.", "r²SCAN+SOC single point with band energies (9 atoms, 100 k-points, with a search for the band edges over many further k-points): 58 s on 16 vCPUs (Intel Xeon).", "Together these used 44 vCPU-minutes."]}}